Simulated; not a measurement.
{"formula": "Sc2Ru3Ga2", "space_group": "C2/m", "property": "relaxed structure and formation energy", "method": {"name": "r²SCAN", "program": "dft", "known_error": "On alloys and other crystals with few anions or none in our tests, it missed measured formation enthalpies by 0.05 eV per atom and volumes by 1.5% on average. Its competing phases and elements may have used any of our builds. Put on one zero, their energies agreed within 0.13 meV per atom in nine of ten, but about one magnetic run in fifty ended in another state."}, "notes": ["A learned potential took the relaxation's first steps, and DFT finished it. No distortion of lower symmetry was looked for, except any that an order of spins or orbitals brings, so the crystal may be unstable against one.", "The hull is built from a list of measured and predicted phases of these elements, in the same method. Most of those were relaxed by a learned potential and then loosely by DFT, which in a few left the potential's cell as it was.", "In our tests the cohesive energies of 22 transition metals missed by 0.4 eV per atom on average, and a compound carries its elements' errors in proportion.", "The states at the Fermi level are averaged over about 0.1 eV.", "A label such as Ru1 counts that element's sites, in the structure's order.", "The formation energy is relative to hcp Sc (ferromagnetic in r²SCAN, unlike the real metal; the moments lower that metal by about 40 meV per Sc atom), hcp Ru and α-Ga.", "Our list of phases has no other structure of this formula, so none was compared."], "structure": {"cell": {"a": 8.067, "b": 4.346, "c": 6.441, "beta": 104.65}, "sites": [["Sc", "4i", 0.2997, 0, 0.8435], ["Ru", "2a", 0, 0, 0], ["Ru", "4i", 0.4019, 0, 0.3152], ["Ga", "4i", 0.1101, 0, 0.398]], "relaxed_in": "r²SCAN", "before_relaxation": {"source": "a calculated one from the Alexandria database", "space_group": "C2/m", "cell": {"a": 8.144, "b": 4.362, "c": 6.489, "beta": 104.6}, "sites": [["Sc", "4i", 0.3002, 0, 0.8448], ["Ru", "2a", 0, 0, 0], ["Ru", "4i", 0.4017, 0, 0.3138], ["Ga", "4i", 0.1113, 0, 0.3993]]}}, "values": {"formation_energy_eV_per_atom": -0.517, "energy_above_hull_meV_per_atom": 62, "cohesive_energy_eV_per_atom": 5.18, "band_gap_eV": 0.0, "states_at_fermi_level_per_eV_per_atom": 0.26, "unenhanced_sommerfeld_coefficient_mJ_per_K2_per_mol_of_atoms": 0.62, "density_g_per_cm3": 8.09, "volume_Å3_per_atom": 15.61, "magnetic_order": "none", "dimensions_of_bonding": 3, "is_polar": false, "nearest_neighbours_Å": {"Ga–Ga": 2.46, "Ru–Ga": 2.49, "Ru–Ru": 2.5, "Sc–Ru": 2.74}, "neighbours": {"Sc": "7 Ru at 2.74 to 2.94 Å, 3 Ga (2 at 2.87 and 1 at 2.89 Å) and 3 Sc (2 at 3.20 and 1 at 3.35 Å) [1 more Ga at 3.28 Å]", "Ru1": "2 Ga at 2.49 Å (180° apart), 6 Sc (4 at 2.74 and 2 at 2.85 Å) and 4 Ru at 3.21 Å", "Ru2": "3 Ru (1 at 2.50 and 2 at 3.21 Å), 5 Ga (1 at 2.54, 2 at 2.72 and 2 at 2.87 Å) and 4 Sc (2 at 2.75, 1 at 2.84 and 1 at 2.94 Å)", "Ga": "3 Ga (1 at 2.46 and 2 at 3.17 Å), 6 Ru at 2.49 to 2.87 Å and 3 Sc (2 at 2.87 and 1 at 2.89 Å)"}, "lowest_mixture_of_other_formulas": [{"formula": "ScRu2Ga", "space_group": "P4/mmm", "share_of_atoms": 0.571, "formation_energy_eV_per_atom": -0.513, "structure_is_from": "OQMD"}, {"formula": "ScRuGa", "space_group": "P-62m", "share_of_atoms": 0.429, "formation_energy_eV_per_atom": -0.665, "structure_is_by_analogy": true}], "energy_above_that_mixture_meV_per_atom": 62}, "notes_on_the_results": {"notes": ["No lower state came from starting with parallel spins.", "Its electrons could fill whole bands, but these overlap the next by at least 0.78 eV."]}, "run_times": {"relaxation_and_ground_state": ["The learned potential PET-MAD, first guess at the structure, which DFT may not use (7 atoms): 11 s on 4 vCPUs (AMD EPYC).", "r²SCAN single point, 5 runs (7 atoms): from 10 s (98 k-points, spin-polarised) to 24 s (810 k-points) on 4 vCPUs (AMD EPYC), summing to 78 s.", "r²SCAN relaxation (7 atoms, 405 k-points, 7 steps): 12 s on 16 vCPUs (AMD EPYC).", "r²SCAN single point with band energies (7 atoms, 400 k-points, bands at 533 k-points): 14 s on 16 vCPUs (AMD EPYC).", "Together these used 13 vCPU-minutes."]}}